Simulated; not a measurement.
{"formula": "ScPd2Cd", "space_group": "Fm-3m", "property": "plasma frequency and Fermi velocity", "method": {"name": "r²SCAN", "program": "The DFT code and BoltzTraP2 26.3.1", "known_error": "In our tests on 28 metals, its plasma frequencies missed the measured ones by 13% in the median and were mostly too high, most of all in the magnets Fe and FeSn, at 1.7 and 2.6 times the measured."}, "notes": ["BoltzTraP2 interpolated the bands from 104 irreducible k-points. The sums over the Fermi surface are at 300 K, without spin–orbit coupling. The plasma frequency is Drude's, unscreened. All electrons are taken to have one mean free path λ, which isn't calculated. Correlations that make electrons heavier are left out."], "values": {"plasma_frequency_eV": 6.61, "rms_fermi_velocity_1e5_m_per_s": 7.05, "resistivity_times_mean_free_path_1e-16_ohm_m2": 8.33}, "structure": {"cell": {"a": 6.509}, "sites": [["Sc", "4a", 0, 0, 0], ["Pd", "8c", 0.25, 0.25, 0.25], ["Cd", "4b", 0.5, 0.5, 0.5]], "relaxed_in": "r²SCAN", "starting_structure": "a calculated one from the Open Quantum Materials Database"}, "ground_state": {"method": "r²SCAN", "program": "dft", "energy_above_hull_meV_per_atom": 0, "magnetic_order": "none"}, "notes_on_the_results": {"notes": ["On their own k-mesh, these sums have 0.58 states per eV and atom at the Fermi level."]}, "run_times": {"this_property": ["r²SCAN single point with band energies, 3 runs (4 atoms, 9×9×9 k-mesh): from 3 s (bands at 45 k-points) to 6 s (bands at 320 k-points) on 4 vCPUs (AMD EPYC), summing to 13 s.", "BoltzTraP2, band interpolation and Boltzmann transport, 2 runs (4 atoms, 3 bands): 8 s (45 irreducible k-points) and 9 s (104 irreducible k-points) on 4 vCPUs (AMD EPYC).", "Together these used 2.0 vCPU-minutes."]}}